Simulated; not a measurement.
{"material": "Al₀.₉₃₇₅Ga₀.₀₆₂₅N/In₀.₁₈₇₅Al₀.₈₁₂₅N on GaN(0001)", "family": "junctions of wurtzite nitrides and oxides", "design": {"substrate": "GaN", "face": "0001", "first": "Al0.9375Ga0.0625N", "second": "In0.1875Al0.8125N"}, "junction": "Al₀.₉₃₇₅Ga₀.₀₆₂₅N/In₀.₁₈₇₅Al₀.₈₁₂₅N on GaN(0001)", "substrate": "GaN", "face": "0001", "method": "VASP 6.6.1, with our DFT code for larger cells. Each layer is strained to the substrate's lattice and relaxed in r²SCAN+rVV10. Its band edges are HSE06's, plus the shift that spin–orbit coupling gives the valence edge in r²SCAN. A superlattice of the two, relaxed in r²SCAN, lines them up. An alloy's conduction edge is the centre of its lowest unfolded valley. For the second layer, our DFT code then relaxed the small cell and several random ones of 256 atoms in r²SCAN+rVV10, under the same strain, and calculated their levels in HSE06. The random cells' mean edges take the place of the small cell's. They are lined up with that cell by the mean potential at their atoms. The two programs' energies are matched at the small cell's highest filled and lowest empty levels, and our DFT code's unfolded weights are scaled to match VASP's in the small cell. The superlattice, the spin–orbit shift and the structures that are shown are the small cell's.", "check_against_measurements": {"summary": "Against ten measured wurtzite junctions, all with GaN or ZnO as one side, changes in the barrier for holes were worse than predicting none. That comes from ScAlN on GaN, which missed a second-hand value (Jin et al., 2020, as quoted by Lonergan et al., 2026) by 0.79 eV. Our DFT code gives the same barrier within 0.01, and the cause is unchecked. Scandium was left out of these rules after that was seen. The other nine missed by 0.07 on average, where their measured barriers average only 0.11 and none is over 0.25, so they miss the bar too. Of four barriers for electrons, two came out at about half the measured value, and one at over twice it. Larger barriers are unchecked, and the gaps weren't scored.", "properties": {"barrier for electrons": {"bar": "missed, with only four measured junctions against the six needed, which were 0.18 eV off on barriers that average 0.33", "least_change_taken_as_resolved": "0.35 eV"}, "barrier for holes": {"bar": "missed, with an error in a change of 0.25 eV, or 0.09 without one junction with scandium, where predicting no change has 0.17 and the bar is half of that", "least_change_taken_as_resolved": "0.35 eV"}}, "failed": {"barrier for holes, counting one junction with scandium, which was then left out of the family": "an error in a change of 0.25 eV, against a bar of 0.09 and 0.17 for predicting no change"}}, "limits": "The atoms are at rest and the interfaces abrupt. Each layer is taken as coherent and uniform, whether or not it could be grown so. This method's gaps are mostly too small, by up to about 0.3 eV in cubic III–V compounds, 0.5 in cubic II–VI ones and 0.9 in ZnO, so it can close a narrow gap that is really open. On this polar face the layers' polarisation gives them fields. The barriers are the steps at the interfaces, without those. In the second layer, the small cell lines indium up in a chain, which tends to lift and split its top valence levels. That is why the edges are from larger cells. The splitting and the structures that are shown, the superlattice's too, have the chain, and aren't the random alloy's. The random cells' standard errors are only from the scatter between them, and their edges aren't known to have converged with their size. In the second layer, the highest level of some random cells is a tail state with little of Γ's weight, and their band itself lies lower. The alloy of the first layer has only its small cell. An alloy's small cell can split its top valence bands without any strain, which lifts its valence edge. The small cell also mixes the valleys, so the conduction edge can lie 0.3 eV or more above the cell's lowest level, and is then uncertain by about 0.1. The line-up is the mean over two cuts of the alloy's cell, of which the first is shown. The check against measurements was made without the larger cells, so it doesn't test that step.", "definition": "A barrier is the step in energy that a carrier meets in passing from the first layer into the second, as the mean of the superlattice's two interfaces. For electrons it is the second layer's conduction edge less the first's, and for holes the first layer's valence edge less the second's.", "barriers_eV": {"HSE06": {"electrons": -0.969, "holes": -0.056}, "HSE06 with spin–orbit coupling": {"electrons": -0.969, "holes": -0.053}}, "alignment_as_calculated": "of type I, with both carriers in the second layer, though its smaller barrier is near enough to zero for the method's error to change the type", "fields_along_0001_in_the_superlattices_layers_MV_per_cm": [4.3, -3.5], "first_layer": {"material": "Al0.9375Ga0.0625N", "cell": "one special quasirandom structure of 32 atoms", "unstrained_a_by_Vegards_law_A": 3.107, "mean_strain_in_plane_percent": 2.41, "strain_along_growth_axis_percent": -1.36, "mean_tensile_stress_in_plane_GPa": 10.8, "mean_bond_lengths_A": {"Al–N": 1.912, "Ga–N": 1.963}, "band_gap_eV": {"HSE06": 4.93, "HSE06 with spin–orbit coupling": 4.93}, "HSE06_valleys_above_conduction_edge_eV": {"Γ": [0.0], "U": [1.12, 1.12, 1.12], "K": [1.41], "M": [1.65, 1.65, 1.65]}, "r2SCAN_splitting_of_top_two_valence_bands_by_strain_and_the_cells_low_symmetry_eV": 0.452, "structure_before_relaxing": {"cell_A": [[6.364, 0.0, 0.0], [-3.182, 5.511, 0.0], [0.0, 0.0, 9.824]], "symbols": ["Al", "N", "Al", "N", "Al", "N", "Al", "N", "Al", "N", "Al", "N", "Al", "N", "Al", "N", "Al", "N", "Al", "N", "Al", "N", "Al", "N", "Al", "N", "Al", "N", "Al", "N", "Ga", "N"], "positions_A": [[0.0, 1.837, 1.228], [0.0, 1.837, 3.07], [1.591, 0.919, 3.684], [1.591, 0.919, 0.614], [0.0, 1.837, 6.14], [0.0, 1.837, 7.982], [1.591, 0.919, 8.596], [1.591, 0.919, 5.526], [-1.591, 4.593, 1.228], [-1.591, 4.593, 3.07], [0.0, 3.674, 3.684], [0.0, 3.674, 0.614], [-1.591, 4.593, 6.14], [-1.591, 4.593, 7.982], [0.0, 3.674, 8.596], [0.0, 3.674, 5.526], [3.182, 1.837, 1.228], [3.182, 1.837, 3.07], [4.773, 0.919, 3.684], [4.773, 0.919, 0.614], [3.182, 1.837, 6.14], [3.182, 1.837, 7.982], [4.773, 0.919, 8.596], [4.773, 0.919, 5.526], [1.591, 4.593, 1.228], [1.591, 4.593, 3.07], [3.182, 3.674, 3.684], [3.182, 3.674, 0.614], [1.591, 4.593, 6.14], [1.591, 4.593, 7.982], [3.182, 3.674, 8.596], [3.182, 3.674, 5.526]]}, "structure_after_relaxing": {"cell_A": [[6.364, 0.0, 0.0], [-3.182, 5.511, 0.0], [0.0, 0.0, 9.831]], "symbols": ["Al", "N", "Al", "N", "Al", "N", "Al", "N", "Al", "N", "Al", "N", "Al", "N", "Al", "N", "Al", "N", "Al", "N", "Al", "N", "Al", "N", "Al", "N", "Al", "N", "Al", "N", "Ga", "N"], "positions_A": [[0.0, 1.837, 1.197], [0.0, 1.837, 3.101], [1.589, 0.92, 3.656], [1.591, 0.918, 0.647], [0.0, 1.837, 6.111], [0.0, 1.837, 8.022], [1.591, 0.919, 8.57], [1.588, 0.92, 5.556], [-1.586, 4.596, 1.208], [-1.588, 4.595, 3.11], [0.0, 3.672, 3.656], [0.0, 3.675, 0.647], [-1.589, 4.594, 6.1], [-1.556, 4.613, 8.0], [-0.0, 3.674, 8.57], [0.0, 3.671, 5.556], [3.182, 1.831, 1.208], [3.182, 1.833, 3.11], [4.775, 0.92, 3.656], [4.773, 0.918, 0.647], [3.182, 1.835, 6.1], [3.182, 1.796, 8.0], [4.773, 0.919, 8.57], [4.776, 0.92, 5.556], [1.586, 4.596, 1.208], [1.588, 4.595, 3.11], [3.182, 3.674, 3.651], [3.182, 3.674, 0.704], [1.589, 4.594, 6.1], [1.556, 4.613, 8.0], [3.182, 3.674, 8.572], [3.182, 3.674, 5.557]]}}, "second_layer": {"material": "In0.1875Al0.8125N", "cell": "one special quasirandom structure of 32 atoms, and 12 random cells of 256 for its edges", "unstrained_a_by_Vegards_law_A": 3.184, "mean_strain_in_plane_percent": -0.06, "strain_along_growth_axis_percent": 0.4, "mean_tensile_stress_in_plane_GPa": 0.3, "mean_bond_lengths_A": {"Al–N": 1.908, "In–N": 2.101}, "band_gap_eV": {"HSE06": 3.904, "HSE06 with spin–orbit coupling": 3.908}, "standard_errors_of_the_random_cells_mean_eV": {"valence_edge": 0.02, "conduction_edge": 0.005, "gap": 0.024}, "small_cells_HSE06_valleys_above_its_own_conduction_edge_eV": {"Γ": [0.0], "U": [1.66, 1.71, 1.66], "K": [2.11], "M": [2.46, 2.54, 2.46]}, "small_cells_r2SCAN_splitting_of_top_two_valence_bands_by_strain_and_its_low_symmetry_eV": 0.318, "small_cells_own_highest_level_above_the_valence_edge_eV": 0.244, "structure_before_relaxing": {"cell_A": [[6.364, 0.0, 0.0], [-3.182, 5.511, 0.0], [0.0, 0.0, 10.224]], "symbols": ["In", "N", "Al", "N", "Al", "N", "Al", "N", "Al", "N", "Al", "N", "Al", "N", "Al", "N", "In", "N", "Al", "N", "Al", "N", "Al", "N", "Al", "N", "In", "N", "Al", "N", "Al", "N"], "positions_A": [[0.0, 1.837, 1.278], [0.0, 1.837, 3.195], [1.591, 0.919, 3.834], [1.591, 0.919, 0.639], [0.0, 1.837, 6.39], [0.0, 1.837, 8.307], [1.591, 0.919, 8.946], [1.591, 0.919, 5.751], [-1.591, 4.593, 1.278], [-1.591, 4.593, 3.195], [0.0, 3.674, 3.834], [0.0, 3.674, 0.639], [-1.591, 4.593, 6.39], [-1.591, 4.593, 8.307], [0.0, 3.674, 8.946], [0.0, 3.674, 5.751], [3.182, 1.837, 1.278], [3.182, 1.837, 3.195], [4.773, 0.919, 3.834], [4.773, 0.919, 0.639], [3.182, 1.837, 6.39], [3.182, 1.837, 8.307], [4.773, 0.919, 8.946], [4.773, 0.919, 5.751], [1.591, 4.593, 1.278], [1.591, 4.593, 3.195], [3.182, 3.674, 3.834], [3.182, 3.674, 0.639], [1.591, 4.593, 6.39], [1.591, 4.593, 8.307], [3.182, 3.674, 8.946], [3.182, 3.674, 5.751]]}, "structure_after_relaxing": {"cell_A": [[6.364, 0.0, 0.0], [-3.182, 5.511, 0.0], [0.0, 0.0, 10.261]], "symbols": ["In", "N", "Al", "N", "Al", "N", "Al", "N", "Al", "N", "Al", "N", "Al", "N", "Al", "N", "In", "N", "Al", "N", "Al", "N", "Al", "N", "Al", "N", "In", "N", "Al", "N", "Al", "N"], "positions_A": [[-0.0, 1.834, 1.306], [-0.0, 1.836, 3.461], [1.603, 0.891, 3.937], [1.574, 0.777, 0.466], [-0.0, 1.843, 6.389], [-0.0, 1.852, 8.305], [1.583, 0.904, 8.876], [1.594, 0.895, 5.847], [-1.572, 4.61, 1.198], [-1.461, 4.681, 3.131], [0.0, 3.717, 3.866], [0.0, 3.8, 0.558], [-1.576, 4.587, 6.458], [-1.58, 4.581, 8.331], [0.0, 3.685, 8.922], [-0.0, 3.694, 5.791], [3.182, 1.816, 1.251], [3.182, 1.692, 3.383], [4.761, 0.891, 3.937], [4.79, 0.777, 0.466], [3.182, 1.82, 6.452], [3.182, 1.837, 8.354], [4.781, 0.904, 8.876], [4.77, 0.895, 5.847], [1.572, 4.61, 1.198], [1.461, 4.681, 3.131], [3.182, 3.719, 3.877], [3.182, 3.816, 0.589], [1.576, 4.587, 6.458], [1.58, 4.581, 8.331], [3.182, 3.694, 8.915], [3.182, 3.674, 6.004]]}}, "superlattice_before_relaxing": {"cell_A": [[6.364, 0.0, 0.0], [-3.182, 5.511, 0.0], [0.0, 0.0, 30.137]], "symbols": ["Al", "N", "Al", "N", "Al", "N", "Al", "N", "Al", "N", "Al", "N", "Al", "N", "Al", "N", "Al", "N", "Al", "N", "Al", "N", "Al", "N", "Al", "N", "Al", "N", "Al", "N", "Ga", "N", "Al", "N", "Al", "N", "Al", "N", "Al", "N", "Al", "N", "Al", "N", "Al", "N", "Al", "N", "In", "N", "Al", "N", "Al", "N", "Al", "N", "Al", "N", "Al", "N", "Al", "N", "Al", "N", "In", "N", "Al", "N", "Al", "N", "Al", "N", "Al", "N", "In", "N", "Al", "N", "Al", "N", "In", "N", "Al", "N", "Al", "N", "Al", "N", "In", "N", "Al", "N", "Al", "N", "In", "N"], "positions_A": [[0.0, 1.837, 1.197], [0.0, 1.837, 3.101], [1.589, 0.92, 3.656], [1.591, 0.918, 0.647], [0.0, 1.837, 6.111], [0.0, 1.837, 8.022], [1.591, 0.919, 8.57], [1.588, 0.92, 5.556], [-1.586, 4.596, 1.208], [-1.588, 4.595, 3.11], [0.0, 3.672, 3.656], [0.0, 3.675, 0.647], [-1.589, 4.594, 6.1], [-1.556, 4.613, 8.0], [0.0, 3.674, 8.57], [0.0, 3.671, 5.556], [3.182, 1.831, 1.208], [3.182, 1.833, 3.11], [4.775, 0.92, 3.656], [4.773, 0.918, 0.647], [3.182, 1.835, 6.1], [3.182, 1.796, 8.0], [4.773, 0.919, 8.57], [4.776, 0.92, 5.556], [1.586, 4.596, 1.208], [1.588, 4.595, 3.11], [3.182, 3.674, 3.651], [3.182, 3.674, 0.704], [1.589, 4.594, 6.1], [1.556, 4.613, 8.0], [3.182, 3.674, 8.572], [3.182, 3.674, 5.557], [0.0, 1.837, 11.028], [0.0, 1.837, 12.932], [1.589, 0.92, 13.486], [1.591, 0.918, 10.478], [-1.586, 4.596, 11.039], [-1.588, 4.595, 12.941], [0.0, 3.672, 13.486], [0.0, 3.675, 10.478], [3.182, 1.831, 11.039], [3.182, 1.833, 12.941], [4.775, 0.92, 13.486], [4.773, 0.918, 10.478], [1.586, 4.596, 11.039], [1.588, 4.595, 12.941], [3.182, 3.674, 13.481], [3.182, 3.674, 10.535], [-0.0, 1.834, 16.052], [-0.0, 1.836, 18.207], [1.603, 0.891, 18.683], [1.574, 0.777, 15.212], [0.0, 1.843, 21.135], [-0.0, 1.852, 23.051], [1.583, 0.904, 23.622], [1.594, 0.895, 20.593], [-1.572, 4.61, 15.944], [-1.461, 4.681, 17.877], [-0.0, 3.717, 18.612], [0.0, 3.8, 15.303], [-1.576, 4.587, 21.204], [-1.58, 4.581, 23.077], [0.0, 3.685, 23.668], [0.0, 3.694, 20.537], [3.182, 1.816, 15.997], [3.182, 1.692, 18.129], [4.761, 0.891, 18.683], [4.79, 0.777, 15.212], [3.182, 1.82, 21.198], [3.182, 1.837, 23.1], [4.781, 0.904, 23.622], [4.77, 0.895, 20.593], [1.572, 4.61, 15.944], [1.461, 4.681, 17.877], [3.182, 3.719, 18.623], [3.182, 3.816, 15.335], [1.576, 4.587, 21.204], [1.58, 4.581, 23.077], [3.182, 3.694, 23.661], [3.182, 3.674, 20.75], [-0.0, 1.834, 26.313], [-0.0, 1.836, 28.468], [1.603, 0.891, 28.943], [1.574, 0.777, 25.473], [-1.572, 4.61, 26.205], [-1.461, 4.681, 28.138], [-0.0, 3.717, 28.873], [0.0, 3.8, 25.564], [3.182, 1.816, 26.258], [3.182, 1.692, 28.39], [4.761, 0.891, 28.943], [4.79, 0.777, 25.473], [1.572, 4.61, 26.205], [1.461, 4.681, 28.138], [3.182, 3.719, 28.884], [3.182, 3.816, 25.596]]}, "superlattice_after_relaxing": {"cell_A": [[6.364, 0.0, 0.0], [-3.182, 5.511, 0.0], [0.0, 0.0, 30.137]], "symbols": ["Al", "N", "Al", "N", "Al", "N", "Al", "N", "Al", "N", "Al", "N", "Al", "N", "Al", "N", "Al", "N", "Al", "N", "Al", "N", "Al", "N", "Al", "N", "Al", "N", "Al", "N", "Ga", "N", "Al", "N", "Al", "N", "Al", "N", "Al", "N", "Al", "N", "Al", "N", "Al", "N", "Al", "N", "In", "N", "Al", "N", "Al", "N", "Al", "N", "Al", "N", "Al", "N", "Al", "N", "Al", "N", "In", "N", "Al", "N", "Al", "N", "Al", "N", "Al", "N", "In", "N", "Al", "N", "Al", "N", "In", "N", "Al", "N", "Al", "N", "Al", "N", "In", "N", "Al", "N", "Al", "N", "In", "N"], "positions_A": [[-0.0, 1.836, 1.177], [-0.0, 1.838, 3.084], [1.587, 0.919, 3.671], [1.593, 0.89, 0.651], [-0.0, 1.833, 6.122], [-0.0, 1.834, 8.013], [1.592, 0.919, 8.565], [1.584, 0.92, 5.555], [-1.576, 4.591, 1.264], [-1.577, 4.592, 3.14], [-0.0, 3.663, 3.685], [-0.0, 3.694, 0.615], [-1.59, 4.593, 6.101], [-1.556, 4.615, 7.986], [0.0, 3.674, 8.554], [-0.0, 3.663, 5.565], [3.182, 1.808, 1.235], [3.182, 1.818, 3.122], [4.777, 0.919, 3.671], [4.771, 0.89, 0.651], [3.182, 1.832, 6.101], [3.182, 1.793, 7.986], [4.772, 0.919, 8.565], [4.78, 0.92, 5.555], [1.576, 4.591, 1.264], [1.577, 4.592, 3.14], [3.182, 3.666, 3.656], [3.182, 3.673, 0.831], [1.59, 4.593, 6.101], [1.556, 4.615, 7.986], [3.182, 3.672, 8.558], [3.182, 3.67, 5.553], [-0.0, 1.847, 11.01], [0.0, 1.854, 12.902], [1.585, 0.906, 13.427], [1.593, 0.922, 10.461], [-1.587, 4.591, 11.008], [-1.59, 4.586, 12.887], [-0.0, 3.694, 13.462], [-0.0, 3.677, 10.443], [3.182, 1.842, 11.03], [3.182, 1.854, 12.926], [4.779, 0.906, 13.427], [4.771, 0.922, 10.461], [1.587, 4.59, 11.008], [1.59, 4.586, 12.887], [3.182, 3.703, 13.48], [3.182, 3.674, 10.499], [0.0, 1.839, 16.088], [0.0, 1.837, 18.247], [1.602, 0.893, 18.711], [1.576, 0.777, 15.276], [-0.0, 1.844, 21.141], [0.0, 1.854, 23.053], [1.583, 0.904, 23.606], [1.593, 0.896, 20.617], [-1.57, 4.613, 15.995], [-1.459, 4.683, 17.923], [-0.0, 3.717, 18.643], [-0.0, 3.808, 15.36], [-1.577, 4.586, 21.21], [-1.579, 4.582, 23.079], [-0.0, 3.687, 23.654], [-0.0, 3.695, 20.562], [3.182, 1.819, 16.04], [3.182, 1.693, 18.173], [4.762, 0.893, 18.711], [4.788, 0.777, 15.276], [3.182, 1.821, 21.203], [3.182, 1.839, 23.102], [4.781, 0.904, 23.606], [4.771, 0.896, 20.617], [1.57, 4.613, 15.995], [1.458, 4.683, 17.923], [3.182, 3.72, 18.643], [3.182, 3.823, 15.406], [1.577, 4.586, 21.21], [1.579, 4.582, 23.079], [3.182, 3.696, 23.645], [3.182, 3.675, 20.77], [0.0, 1.837, 26.277], [0.0, 1.838, 28.432], [1.603, 0.891, 28.888], [1.573, 0.777, 25.456], [-1.572, 4.61, 26.173], [-1.46, 4.68, 28.103], [-0.0, 3.717, 28.826], [-0.0, 3.803, 25.546], [3.182, 1.819, 26.217], [3.182, 1.696, 28.351], [4.761, 0.892, 28.888], [4.791, 0.777, 25.456], [1.572, 4.61, 26.173], [1.46, 4.68, 28.103], [3.182, 3.722, 28.833], [3.182, 3.82, 25.578]]}, "run_times": ["r²SCAN+rVV10 relaxation of the 32-atom cell in our DFT code (32 atoms): 11 s on 16 vCPUs (AMD EPYC).", "HSE06 levels of the 32-atom cell in our DFT code (32 atoms): 21 s on 16 vCPUs (AMD EPYC).", "r²SCAN+rVV10 relaxation of a random cell of 256 atoms in our DFT code, 12 runs (256 atoms): 112 to 418 s each on 32 vCPUs (AMD EPYC, Intel Xeon).", "HSE06 levels of a random cell of 256 atoms in our DFT code, 12 runs (256 atoms): 11 to 21 s each on one H200."]}